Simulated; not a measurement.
{"formula": "YMg2Au2", "space_group": "P2_1/m", "property": "relaxed structure and formation energy", "method": {"name": "r²SCAN", "program": "our DFT code", "known_error": "On alloys and other crystals with few anions or none in our tests, it missed measured formation enthalpies by 0.05 eV per atom and volumes by 1.5% on average. Its competing phases and elements may have used any of our builds. Put on one zero, their energies agreed within 0.13 meV per atom in nine of ten, but about one magnetic run in fifty ended in another state."}, "notes": ["The values with spin–orbit coupling rest on a further run, with no atom moved. All the others leave it out. In our tests on six compounds, our DFT code and VASP differed by 0.01 eV per atom on average in the coupling's effect on the formation energy.", "The hull is built from a list of measured and predicted phases of these elements, in the same method. Most of those were relaxed by a learned potential and then loosely by DFT, which in a few left the potential's cell as it was.", "In our tests the cohesive energies of 22 transition metals missed by 0.4 eV per atom on average, and a compound carries its elements' errors in proportion.", "The states at the Fermi level are averaged over about 0.1 eV.", "A label such as Mg1 counts that element's sites, in the structure's order.", "The formation energy is relative to hcp Y (ferromagnetic in r²SCAN, unlike the real metal; the moments lower that metal by about 40 meV per Y atom), hcp Mg and fcc Au.", "Our list of phases has no other structure of this formula, so none was compared."], "caution": "Some of these results are doubtful; see the notes after them.", "values": {"formation_energy_eV_per_atom": -0.644, "energy_above_hull_meV_per_atom": 57, "cohesive_energy_eV_per_atom": 3.52, "band_gap_eV": 0.0, "states_at_fermi_level_per_eV_per_atom": 0.42, "unenhanced_sommerfeld_coefficient_mJ_per_K2_per_mol_of_atoms": 0.99, "density_g_per_cm3": 8.4, "volume_Å3_per_atom": 21.02, "magnetic_order": "none", "formation_energy_with_spin_orbit_eV_per_atom": -0.666, "band_gap_with_spin_orbit_eV": 0.0, "states_at_fermi_level_with_spin_orbit_per_eV_per_atom": 0.41, "dimensions_of_bonding": 3, "is_polar": false, "nearest_neighbours_Å": {"Mg–Au": 2.67, "Y–Au": 2.99}, "neighbours": {"Y": "7 Au at 2.99 to 3.19 Å and 7 Mg at 3.10 to 3.56 Å", "Mg1": "4 Au (1 at 2.74, 2 at 2.77 and 1 at 2.78 Å), 5 Mg (2 at 2.82, 1 at 3.30 and 2 at 3.38 Å) and 2 Y at 3.10 and 3.52 Å", "Mg2": "5 Au at 2.67 to 3.13 Å, 5 Y (1 at 3.25, 2 at 3.51 and 2 at 3.56 Å) and 3 Mg (1 at 3.30 and 2 at 3.38 Å)", "Au1": "5 Mg at 2.67 to 2.78 Å, 2 Au at 2.96 Å and 3 Y (1 at 3.10 and 2 at 3.19 Å)", "Au2": "4 Mg (2 at 2.77, 1 at 2.94 and 1 at 3.13 Å) and 4 Y (1 at 2.99, 2 at 3.07 and 1 at 3.11 Å)"}, "lowest_mixture_of_other_formulas": [{"formula": "YMg3Au2", "space_group": "Pmc2_1", "share_of_atoms": 0.6, "formation_energy_eV_per_atom": -0.622, "structure_is_from": "Alexandria"}, {"formula": "YMgAu2", "space_group": "P6_3/mmc", "share_of_atoms": 0.4, "formation_energy_eV_per_atom": -0.819, "structure_is_from": "OQMD"}], "energy_above_that_mixture_meV_per_atom": 57}, "structure": {"cell": {"a": 5.138, "b": 4.822, "c": 9.118, "beta": 111.5}, "sites": [["Y", "2e", 0.1218, 0.25, 0.2921], ["Mg", "2e", 0.4097, 0.25, 1.0465], ["Mg", "2e", 0.3633, 0.25, 0.6753], ["Au", "2e", 0.8369, 0.25, 0.9273], ["Au", "2e", 0.7608, 0.25, 0.4853]], "relaxed_in": "r²SCAN", "before_relaxation": {"source": "a calculated one from the Alexandria database", "space_group": "P2_1/m", "cell": {"a": 4.819, "b": 4.77, "c": 10.087, "beta": 96.9}, "sites": [["Y", "2e", 0.2104, 0.25, 0.3142], ["Mg", "2e", 0.2692, 0.25, 0.9824], ["Mg", "2e", 0.2782, 0.25, 0.6628], ["Au", "2e", 0.7432, 0.25, 0.8552], ["Au", "2e", 0.7532, 0.25, 0.4895]]}}, "notes_on_the_results": {"notes": ["DFT reaches this structure both by itself and after a learned potential has taken the relaxation's first steps. No distortion of lower symmetry was looked for, except any that an order of spins or orbitals brings, so the crystal may be unstable against one.", "The crystal's relaxation moved far from the starting structure.", "No lower state came from starting with parallel or opposed spins."]}, "run_times": {"relaxation_and_ground_state": ["The learned potential PET-MAD, first guess at the structure, which DFT may not use (10 atoms): 8 s on 4 vCPUs (AMD EPYC).", "Our DFT code, r²SCAN single point, 6 runs (10 atoms): from 14 s (144 k-points, light settings) to 21 s (40 k-points, spin-polarised) on 4 vCPUs (Intel Xeon), summing to 1.8 min.", "Our DFT code, r²SCAN single point, 18 runs: from 8 s (10 atoms, 168 k-points, spin-polarised, light settings) to 51 s (20 atoms, 84 k-points, spin-polarised, light settings) on 16 vCPUs, summing to 5.7 min.", "Our DFT code, r²SCAN relaxation, 4 runs (10 atoms): from 11 s (64 k-points, 4 steps) to 59 s (432 k-points, 13 steps) on 16 vCPUs (Intel Xeon), summing to 1.7 min.", "Our DFT code, r²SCAN single point with band energies (10 atoms, 216 k-points, bands at 280 k-points): 16 s on 16 vCPUs (Intel Xeon).", "Our DFT code, r²SCAN single point with density of states (10 atoms, 90 k-points, 720-point k-mesh for the density of states): 16 s on 16 vCPUs (Intel Xeon).", "Our DFT code, r²SCAN+SOC single point with density of states (10 atoms, 90 k-points, 720-point k-mesh for the density of states): 75 s on 16 vCPUs (Intel Xeon).", "Together these used 2.6 vCPU-hours."]}}